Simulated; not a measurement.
{"formula": "Cu2AsS3", "space_group": "Cmc2_1", "property": "optical response and colour of a metal", "method": {"name": "r²SCAN", "program": "dft", "known_error": "In our tests on 21 metals, its reflectance near 633 nm missed the measured one by 4 percentage points in the median, but by 19 to 28 in copper, TiN and AuAl₂, and in an earlier test by 38 in VN."}, "notes": ["The spectrum is that of independent particles, without local fields or spin–orbit coupling. The free electrons' damping isn't calculated, but taken as 0.1 eV. The transitions between bands are smeared by 0.1 eV, and their lifetimes, which would smooth peaks and dips, are left out.", "A reflectance is a flat surface's at normal incidence, and the colour is that of its mirror reflection in daylight. They and ε are means over polarisations. The film is free-standing and has that mean ε, and the sunlight is AM1.5G. The sphere is far smaller than the wavelength, and a value for a range is a mean over photon energy. The dip is the lowest clear local minimum from 390 to 750 nm, and its place is only rough.", "r²SCAN puts the filled d bands of Cu too high, so any transitions from them begin too low, in a true metal by some tenths of an eV.", "The lowest plasmon is taken as the first energy at which ε₁ rises through zero with an ε₂ under 2, or under 5 if that zero is sharp. The strongest peak of energy loss can lie far higher. Over 8 eV ε₁ often grazes zero, so the plasmon can be many eV wide, and another zero could have counted. Its energy hasn't been tested against measurement."], "structure": {"cell": {"a": 10.775, "b": 7.253, "c": 6.043}, "sites": [["Cu", "8b", 0.1765, 0.1504, 0], ["As", "4a", 0, 0.3038, 0.4857], ["S", "4a", 0, 0.2601, 0.8506], ["S", "8b", 0.1754, 0.1473, 0.3731]], "relaxed_in": "r²SCAN", "starting_structure": "a calculated one from the Alexandria database"}, "values": {"unscreened_plasma_energy_of_free_electrons_eV": 2.38, "least_unscreened_plasma_energy_over_polarisations_eV": 1.89, "polarisation_of_plasmon_and_onset": "along c", "lowest_plasmon_eV": 8.92, "interband_onset_eV": null, "reflectance_percent": {"450 nm": 29, "550 nm": 24, "633 nm": 17, "650 nm": 18}, "permittivity_at_633_nm": {"ε1": 5.2, "ε2": 1.4}, "dip_in_reflectance": {"wavelength_nm": 630, "reflectance_percent": 17}, "interband_ε2": {"0.5 eV": 7.9, "0.75 eV": 8.0, "1 eV": 8.4, "1.25 eV": 5.6, "1.5 eV": 4.6, "2 eV": 1.2, "3 eV": 6.7, "5 eV": 3.7}, "colour_CIELAB": {"L*": 55, "a*": -8, "b*": -9, "C*": 12}, "sunlight_absorbed_by_an_opaque_piece_percent": 71, "daylight_through_a_10_nm_film_percent": 71, "width_of_hyperbolic_range_eV": 0.0, "absorption_of_a_small_sphere_in_water_um2_per_um3": {"400 to 700 nm": 7.6, "700 to 1350 nm": 11}, "mean_interband_ε2_from_800_to_2500_nm": 6.9}, "ground_state": {"method": "r²SCAN", "program": "dft", "energy_above_hull_meV_per_atom": 72, "magnetic_order": "none"}, "notes_on_the_results": {"notes": ["The free electrons' plasma energy is 2.38 eV (2.1 along a, 1.9 along b and 3.0 along c). The plasmon is given for light polarised along c, where the crystal conducts best. That polarisation's ε₁ first rises through zero at 1.05 eV, but with an ε₂ of 3.8 that is too damped to count as a plasmon. With such a loss a zero counts only if its width is under a fifth of its energy, and this one's width is 0.40 eV. The lowest zero that is sharp, or has little loss, is the plasmon at 8.92 eV.", "Up to 8 eV, the mean ε₂ of the transitions between bands has local peaks of 10 at 3.7 eV and 7.6 at 7.2 eV. For light polarised along c, the ε₂ of the transitions between bands is already over 1 at 0.3 eV, the lowest energy that is looked at, so no onset is given. A clear window, in which it stays under 1 just above the plasmon, is looked for only where the plasmon lies under 5 eV.", "At 633 nm, by axis, ε is 7.7 + 1.7i along a, 1.5 + 1.5i along b and 6.4 + 1.1i along c. Depending on the polarisation, it reflects 23% along a, 8% along b and 19% along c, a contrast of 15 points.", "Between 0.5 and 5 eV, a small sphere of it in water absorbs with its most prominent peak at 4.68 eV, where its cross-section for each volume is 45 μm² per μm³ and ε is 1.2 + 5.5i for the polarisation that absorbs most. The sphere's plasmon needs ε₁ near −3.5 and a small ε₂.", "From 0.56 eV to 1.05 eV, ε₁ is negative for one polarisation and positive for another, and that is the widest of several such stretches. But to count as hyperbolic it has to be larger in size than ε₂ in both, and no such range is 0.05 eV wide. Within that stretch it comes nearest at 0.84 eV, where ε is 3.6 + 9.4i along a, 4.2 + 14i along b and −3.1 + 5.5i along c."]}, "run_times": {"this_property": ["r²SCAN single point with independent-particle optics (12 atoms, 240 k-points, 69 empty bands): 70 min on 4 vCPUs (AMD EPYC)."]}}